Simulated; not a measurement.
{"formula": "Tl2YAcS4", "space_group": "P2/m", "property": "refractive index and optical absorption", "method": {"name": "r²SCAN+rVV10 by independent particles, moved to HSE06's gap, without excitons, local fields, phonons or spin–orbit coupling", "program": "dft", "known_error": "In our tests on 54 crystals with direct gaps over 1.2 eV, it missed the refractive index measured below the gap by 3% on average, while Abbe numbers were about a quarter too high, and absorption near the edge was often only half the measured."}, "notes": ["If p, d or f levels of Tl form a band edge, spin–orbit coupling mixes them, which can brighten a weak or forbidden transition, though not one that parity forbids, and can shrink the spread between polarisations.", "The onsets share the error of HSE06's gap. In our tests on 56 compounds of Tl, Pb or Bi, HSE06 without spin–orbit coupling missed the measured gap by 0.5 eV on average, and was usually too wide.", "Coordinates of k are in the reciprocal axes of the conventional cell.", "The remaining notes are on the crystal's structure and ground state.", "The gap in r²SCAN+rVV10 is typically 20 to 30% too narrow, by our tests.", "With spin–orbit coupling a gap in r²SCAN+rVV10 is usually too narrow, so it needn't be nearer the real one than the gap without."], "caution": "Some of these results are doubtful; see the notes after them.", "structure": {"cell": {"a": 7.297, "b": 4.196, "c": 7.784, "beta": 108.04}, "sites": [["Tl", "1a", 0, 0, 0], ["Tl", "1e", 0.5, 0.5, 0], ["Y", "1f", 0, 0.5, 0.5], ["Ac", "1g", 0.5, 0, 0.5], ["S", "2m", 0.2174, 0, 0.7031], ["S", "2n", 0.2432, 0.5, 0.2896]], "relaxed_in": "r²SCAN+rVV10", "starting_structure": "a calculated one from the Alexandria database"}, "values": {"refractive_index_at_long_wavelengths": 2.52, "electronic_permittivity": 6.33, "refractive_index_at_589_nm": 2.69, "refractive_index_at_589_nm_by_polarisation": {"along b": 2.67, "along a": 2.67, "perpendicular to the ab plane": 2.73}, "birefringence_at_long_wavelengths": 0.044, "birefringence_at_589_nm": 0.06, "abbe_number": null, "onset_of_direct_absorption_at_1_per_μm_eV": 3.17, "onset_above_band_gap_eV": 0.93, "onset_of_direct_absorption_at_10_per_μm_eV": 3.78, "direct_absorption_at_589_nm_per_μm": 0, "efficiency_of_an_ideal_solar_cell_0.5_μm_thick_by_direct_absorption_percent": 3.6}, "ground_state": {"method": "r²SCAN+rVV10", "program": "dft", "energy_above_hull_meV_per_atom": 50, "magnetic_order": "none"}, "notes_on_the_results": {"notes": ["Every transition is moved up by 0.41 eV, which makes the least direct gap 2.60 eV, as in HSE06. The band gap in HSE06 is 2.24 eV, and without phonons nothing is absorbed between the two.", "The transition across r²SCAN+rVV10's least direct gap, at the zone-boundary point k = (0, 0, 0.5), is weak: its Kane energy 2|p|²/m is 0.10 eV, as a mean over polarisations. The first transition at that point whose mean Kane energy is 1 eV or more lies 1.28 eV higher.", "Direct absorption that is under 1 per μm, but can still matter in a thick piece, begins at the least direct gap of 2.60 eV.", "Some polarisation reaches 1 per μm at 2.88 eV, and at 3.36 eV all of them do, a spread of 0.48 eV. The first polarisation lies nearly perpendicular to the ab plane and the last along a, 87° apart.", "Up to 10 eV, the mean ε₂, smoothed by 0.1 eV, has a peak of 14 at 4.6 eV.", "The mean index rises by 0.1504 from 656 to 486 nm, for an Abbe number of 11.2, which doesn't count, since the crystal absorbs at or near those wavelengths.", "Sunlight (AM1.5G) offers 9.9 mA/cm² above the band gap of 2.24 eV, of which a film 500 nm thick on a mirror, with no reflection at its front, absorbs 2.0 by direct transitions. With only the radiative loss of a perfect absorber with that gap, a film's efficiency would be 3.6%. With so indirect a gap a real film also absorbs with a phonon's help, as silicon does, and could be far more efficient.", "Spin–orbit coupling, which is left out, narrows the least direct gap by 0.11 eV, and may move the onsets by as much."]}, "run_times": {"this_property": ["HSE06 single point with band energies (8 atoms, 48 k-points, bands at 5 k-points): 25 s on 16 vCPUs (Intel Xeon).", "r²SCAN+rVV10 single point with independent-particle optics, 2 runs (8 atoms, 80 k-points): 33 s (1 k-point for the optics, 33 empty bands) and 6.4 min (58 empty bands, k·p interpolation between the k-points) on 4 vCPUs (Intel Xeon).", "Together these used 34 vCPU-minutes."]}}